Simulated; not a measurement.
{"property": "how strain changes a hop's barrier", "host": "zircon-type HfSiO4", "formula": "HfSiO4", "defect": "an interstitial Pd", "symbol": "Pd_i", "method": "Plane-wave PAW DFT, in a supercell of 180 sites with one k-point away from Γ, Gaussian smearing of 0.01 eV and no symmetry, at 0 K and without vibrations, dispersion or spin–orbit coupling. The starts are the lowest form and the highest saddle of the lowest path for long-range travel that a search with elastic bands had found in r²SCAN, without strain and with an older build. r²SCAN relaxed the atoms to 0.005 eV/Å without strain, and to 0.01 at each strain of the series. The saddle, to twice those forces, came from a minimum-mode search that tested its curvature and order once but not its ends, and was mostly followed by relaxations across that mode and our own Newton steps along it. HSE06 and PBEsol each moved the atoms again, without strain. Each method has its own lattice and elastic constants, and its cutoff's middle is 570 eV in r²SCAN, 510 eV in HSE06 and 510 eV in PBEsol. Each relaxed cell was searched for lower electronic states. A strained one starts from the unstrained structure and magnetic order, so another form may come lower under strain. Dipoles come from the stress less the perfect supercell's, averaged over the defect's own symmetry. Charged formation energies have Kumagai and Oba's correction, with r²SCAN's static permittivity and its slope in the strain. Their dipoles take the band edge's own slope, in place of the program's estimated offset. A barrier is a plain difference of energies.", "known_error": "This kind missed its check against measurements. The main methods missed five measured migration volumes, all small, by 93% of their mean size on average. Only one was in a host with a gap, germanium, where r²SCAN has the right sign but over twice the size. No saddle's anisotropy was checked. A migration volume can depend on the supercell's size, mostly in oxides and Ge. In r²SCAN a larger supercell changed 13 of 77 migration volumes by over 10% and 0.5 Å³, with a median of 19% among those. Ten of them were among the 32 in oxides, and two among the five in Ge.", "definitions": "Strain and stress are positive in tension. The conventional cell's a lies along x and its b in the plane of x and y, and tensors are listed as xx, yy, zz, yz, xz and xy. The elastic dipole is minus the formation energy's slope in the strain, with the atoms' chemical potentials fixed. The relaxation volume is that energy's slope in the pressure, where 1 Å³ is 6.24 meV/GPa. It's the crystal's change of volume at a fixed number of sites. An atom's listed neighbours are only its nearest, and may leave out bonds that are over about a tenth longer. A charged defect's values depend on where its electrons go, and have the Fermi level tied to the valence band's top unless they name the conduction band. Where a strain splits either edge, dipoles and slopes take its mean. The barrier is the saddle's energy over the lowest form's, which needn't lie beside it, and leaves out the defect's formation. The migration dipole is the saddle's less the mean over the lowest form's orientations, and a positive migration volume means that pressure raises the barrier. Under biaxial strain the crystal is a film on the named plane with a free face, and under uniaxial stress a bar along the named direction with free sides, both by linear elasticity. Slopes are for the printed orientation under each equivalent plane or direction. The series takes at each sign the one that lowers the energy most, as if the defect could turn, and does so for the form and the saddle separately, so it gives the easiest copy of this hop, which needn't be enough for long-range travel. The barrier's slopes hold only while a strain splits the lowest form's orientations by less than kT.", "notes": ["This charge needn't be the stable one at a given Fermi level.", "Without strain, one such path runs only along one line, or any equivalent one, and the search found none as low that spreads further."], "host_crystal": {"space_group": "I4_1/amd", "a_b_c_Å": {"r²SCAN": [6.581, 6.581, 5.971], "HSE06": [6.591, 6.591, 5.958], "PBEsol": [6.582, 6.582, 5.965]}, "volume_per_atom_Å3": {"r²SCAN": 10.78, "HSE06": 10.78, "PBEsol": 10.77}, "bulk_modulus_GPa": {"r²SCAN": 235, "HSE06": 231, "PBEsol": 226}, "elastic_constants_in_r²SCAN_GPa": {"C11": 448, "C12": 69, "C13": 156, "C33": 501, "C44": 117, "C66": 53}, "band_gap_eV": {"r²SCAN": 5.99, "HSE06": 7.24, "PBEsol": 5.37}, "gap_under_pressure_meV_per_GPa": {"r²SCAN": 24.8, "HSE06": 24.6, "PBEsol": 22.8}}, "lowest_form": {"charge": 2, "net_spin_μB": 0, "structure_in_r²SCAN": {"point_group_within_0.1_Å": "1", "in_words": "One Pd lies between the sites, with 4 O at 1.95 to 2.14 Å, 2 Si at 2.51 Å and 1 Hf at 2.75 Å. The host's other largest moves are O by 0.32 Å.", "nearest_atoms_Å": ["Pd 0.00 0.00 0.00", "O 1.93 -0.24 0.17", "O -1.95 -0.19 -0.34", "O -0.44 -1.37 1.47", "O 0.38 1.72 -1.22", "Si -1.87 -1.54 0.64", "Si 1.74 -1.56 -0.91", "Hf 1.72 2.02 0.71"]}, "Bader_charges_and_volumes_in_r²SCAN": "Pd +0.79 e and 12.6 Å³; the perfect host's Hf +2.81 e and 9.4 Å³; the perfect host's O -1.53 e and 13.1 Å³; the perfect host's Si +3.32 e and 2.8 Å³", "elastic_dipole_eV": {"r²SCAN": [19.7, 16.8, 12.1, 4.9, -2.2, -1.7], "HSE06": [19.6, 16.6, 12.1, 5.1, -2.2, -1.9], "PBEsol": [17.8, 15.2, 11.8, 4.8, -2.0, -1.4]}, "relaxation_volume_Å3": {"r²SCAN": 11.5, "HSE06": 11.6, "PBEsol": 10.9}, "relaxation_volume_with_the_Fermi_level_at_the_conduction_band_Å3": {"r²SCAN": 19.4, "HSE06": 19.5, "PBEsol": 18.2}}, "saddle": {"charge": 2, "net_spin_μB": 0, "structure_in_r²SCAN": {"point_group_within_0.1_Å": "2", "in_words": "One Pd lies between the sites, with 4 O at 2.00 to 2.09 Å, 1 Si at 2.47 Å and 1 Hf at 2.76 Å. The host's other largest moves are Si by 0.36 Å, O by 0.35 Å and O by 0.35 Å.", "nearest_atoms_Å": ["Pd 0.00 0.00 0.00", "O -1.77 -0.32 0.87", "O -0.32 -1.77 -0.87", "O -0.27 2.04 -0.39", "O 2.04 -0.28 0.39", "Si -1.75 -1.74 0.00", "Hf 1.95 1.95 0.00"]}, "Bader_charges_and_volumes_in_r²SCAN": "Pd +0.75 e and 13.1 Å³", "elastic_dipole_eV": {"r²SCAN": [19.4, 19.4, 9.9, -1.3, 1.3, 0.8], "HSE06": [19.3, 19.3, 10.2, -1.2, 1.2, 0.8], "PBEsol": [17.4, 17.4, 9.6, -1.3, 1.3, 0.9]}, "relaxation_volume_Å3": {"r²SCAN": 11.7, "HSE06": 12.0, "PBEsol": 11.1}, "relaxation_volume_with_the_Fermi_level_at_the_conduction_band_Å3": {"r²SCAN": 19.7, "HSE06": 19.9, "PBEsol": 18.4}}, "hop": {"largest_moves_between_its_ends": "Pd by (-0.3, 0.3, -1.3) Å", "barrier_eV": {"r²SCAN": 0.88, "HSE06": 0.92, "PBEsol": 0.84}, "migration_dipole_eV": {"r²SCAN": [1.1, 1.1, -2.2, -1.3, 1.3, 0.8], "HSE06": [1.2, 1.2, -1.9, -1.2, 1.2, 0.8], "PBEsol": [0.9, 0.9, -2.1, -1.3, 1.3, 0.9]}, "migration_volume_Å3": {"r²SCAN": 0.2, "HSE06": 0.4, "PBEsol": 0.1}, "slopes_of_the_barrier": {"meV_per_%_of_biaxial_strain": {"(0 0 1)": {"r²SCAN": -36, "HSE06": -36, "PBEsol": -31}}, "meV_per_%_of_strain_under_uniaxial_stress": {"[1 0 0], [0 1 0]": {"r²SCAN": -17, "HSE06": -17, "PBEsol": -15}}}, "classical_rates_with_an_assumed_prefactor_of_1e13_per_s": {"at_400_°C": {"log10_of_hops_per_s": {"r²SCAN": 6.4, "HSE06": 6.1, "PBEsol": 6.7}, "factor_at_1_GPa_of_pressure": {"r²SCAN": 0.97, "HSE06": 0.96, "PBEsol": 0.99}, "range_of_the_methods_in_decades": 0.6}}}, "agreement_of_the_methods": "Each of the defect's volumes and slopes has 3 methods. Of the 6 that aren't close to zero, they agree on every sign, and their range is a median 8% of the largest size.", "series_in_r²SCAN": {"hydrostatic_pressure": {"volume_change_%": [-1.5, 0.0, 1.5], "pressure_GPa": [3.67, 0.0, -3.39], "lowest_form": {"mean_distance_from_Pd_to_its_4_nearest_O_Å": [2.031, 2.036, 2.04]}, "saddle": {"mean_distance_from_Pd_to_its_4_nearest_O_Å": [2.043, 2.046, 2.05]}, "barrier_eV": [0.885, 0.88, 0.875]}, "biaxial_strain_on_(0 0 1)": {"strain_%": [-2.0, -1.0, 0.0, 1.0, 2.0], "stress_GPa": [-9.27, -4.41, 0.0, 3.98, 7.53], "volume_change_per_unit_strain": 1.38, "lowest_form": {"mean_distance_from_Pd_to_its_4_nearest_O_Å": [2.023, 2.029, 2.036, 2.042, 2.048]}, "saddle": {"mean_distance_from_Pd_to_its_4_nearest_O_Å": [2.034, 2.04, 2.046, 2.053, 2.061]}, "barrier_eV": [0.948, 0.915, 0.88, 0.844, 0.807]}, "uniaxial_stress_along_[1 0 0]_unless_another_is_named": {"strain_%": [-1.0, 0.0, 1.0], "stress_GPa": [-4.13, 0.0, 3.83], "volume_change_per_unit_strain": 0.65, "lowest_form": {"direction": ["[0 1 0]", null, "[1 0 0]"], "mean_distance_from_Pd_to_its_4_nearest_O_Å": [2.033, 2.036, 2.039]}, "saddle": {"mean_distance_from_Pd_to_its_4_nearest_O_Å": [2.043, 2.046, 2.05]}, "barrier_eV": [0.912, 0.88, 0.877]}}, "run_times": ["r²SCAN relaxation and search for lower states of the perfect supercell, in the DFT code (180 atoms): 201 s on 16 vCPUs (AMD EPYC).", "r²SCAN relaxation and search for lower states, in the DFT code (181 atoms): 567 s on 16 vCPUs (AMD EPYC 9755).", "r²SCAN relaxations and searches for lower states under strain of the perfect supercell, in the DFT code, 4 runs (180 atoms): 239 to 641 s each on 16 vCPUs (AMD EPYC).", "r²SCAN relaxations and searches for lower states under strain, in the DFT code (181 atoms): 4,594 s on 16 vCPUs (AMD EPYC 9755).", "r²SCAN saddle search and search for lower states, in the DFT code (181 atoms): 1,536 s on 16 vCPUs (AMD EPYC 9755).", "r²SCAN saddle searches and searches for lower states under strain, in the DFT code (181 atoms): 5,363 s on 16 vCPUs (AMD EPYC 9755).", "HSE06 relaxation and search for lower states of the perfect supercell, in the DFT code (180 atoms): 38 s on one H200.", "HSE06 relaxation and search for lower states, in the DFT code (181 atoms): 59 s on one H100.", "HSE06 saddle search and search for lower states, in the DFT code (181 atoms): 57 s on one H100.", "PBEsol relaxation and search for lower states of the perfect supercell, in the DFT code (180 atoms): 111 s on 8 vCPUs (AMD EPYC).", "PBEsol relaxation and search for lower states, in the DFT code (181 atoms): 254 s on 8 vCPUs (AMD EPYC 9755).", "PBEsol saddle search and search for lower states, in the DFT code (181 atoms): 507 s on 8 vCPUs (AMD EPYC 9755)."]}